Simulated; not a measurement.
{"material": "amorphous Hf₀.₇Ta₀.₃O₁.₃₁N₀.₅₆ on monolayer MoS₂", "family": "amorphous insulators on monolayer channels", "design": {"channel": "MoS2", "host": "Hf", "guest": "Ta", "share": 0.3, "nitrogen": 0.3}, "what": "one periodic stack of amorphous Hf₀.₇Ta₀.₃O₁.₃₁N₀.₅₆ and monolayer MoS₂, with two interfaces", "formula": "Hf28Mo12Ta12H8N24O54S24", "method": "A stack is periodic, with one perfect trigonal prismatic sheet of 12 formula units between the two faces of a film of the insulator. The film was melted and quenched alone by the learned potential PET-MAD, with every mass set to 25 u, and four hydrogens on each face, which extra anions balance (two H₂O in an oxide). Restraints kept it within 21 Å, the anions apart, and each hydrogen on an anion near its face. That potential, with D3's dispersion, laid the sheet on the film and set the stack's height. Then r²SCAN+rVV10 relaxed its atoms for up to about eight steps at Γ, and r²SCAN at one other k-point lined up the sheet and the film's middle by the potentials at their atoms. The insulator's edges are medians over 6 cells of the glass alone, which PET-MAD quenched and r²SCAN relaxed. They are from PBE0 with 1/ε∞ of exact exchange, in one snapshot of PET-MAD's zero-point and 300 K vibrations. The sheet is cut from the 2H crystal, as r²SCAN+rVV10 relaxes that. Its edges are the free sheet's in HSE06, each moved as spin–orbit coupling moves r²SCAN's. The code is our DFT code, but for the crystal, the spin–orbit shifts and the glass's ε∞, which are VASP's.", "check_against_measurements": {"summary": "This method failed its check, against 20 barriers for holes by photoemission on MoS₂ and WS₂ of one or more layers. A change of insulator was 1.31 eV off (root mean square), where 0.5 was allowed and predicting no change gives 1.28. The values were 1.0 eV off, and the worst, one each of TiO₂ and ZnO, 2.5 eV. Three changes of channel on silica were 0.95 eV off, against 0.57. Six conduction edges by internal photoemission were from 0.4 eV too low to 1.4 eV too high. These figures are from before hydrogen was tethered to the anions in the melt. The channel's gap, which the barrier for electrons subtracts, is unchecked, as are the density, the permittivity and the bonds.", "properties": {}}, "caveats": ["The barriers rest on the dipoles of the film's faces, which the potential and the assumed amount of hydrogen set, and the standard errors leave that out. The potential feels no long-range field, and nothing keeps a film unpolarised. So a stack's barriers are for the film's middle, between faces whose own can differ by 2 eV. An insulator that is grown on a sheet may meet it quite differently, and its screening of the sheet's gap isn't included.", "A stack has a gap if r²SCAN gives it over 0.3 eV at its one k-point. The others are averaged in, and the mean is unsound if they are the majority.", "By our own rule, a cell is partly crystallised if its cations' strongest Bragg peak is over half a perfect crystal's. Glassy ones have 0.15 to 0.4 of it, and some lie between.", "The hybrid's gaps of these glasses can miss those of real films by about 2 eV either way. Silica's is 9.9 eV against a measured 8.9 (Afanas'ev and Stesmans, 2000).", "The quick quench leaves defects in some films, such as molecules of water, or silicon with under four anions."], "against_photoemission": "This very pair wasn't compared. In the check's HfO₂ on multilayer MoS₂, the barrier for holes is 0.19 eV above the median of 2 series of measurements (whose values span 0.2 eV). Nitrogen moves the valence edge, and this design may miss by another amount.", "this_stack": {"electron_barrier_ev": 1.709, "hole_barrier_ev": 0.183, "r2scan_gap_at_one_k_point_ev": 1.651}, "mean_of_all_stacks": {"electron_barrier_ev": 1.289, "hole_barrier_ev": 0.604, "percent_with_a_gap": 100.0}, "partly_crystallised": false, "strongest_bragg_peak_of_the_cations": 0.21, "closest_pair_across_without_hydrogen": {"atoms": "S–N", "angstrom": 3.18}, "hydrogens_on_no_anion": 0, "oxygens_with_two_or_more_hydrogens": 0, "quench_ps": 13.8, "structure_from_learned_potential": {"lattice_angstrom": [[11.0, 0.0, 0.0], [-5.5, 9.526, 0.0], [0.0, 0.0, 25.48]], "sites_fractional": [["Mo", 0.1687, 0.6771, 0.0639], ["S", 0.8351, 0.3432, 0.0026], ["S", 0.8345, 0.3424, 0.1248], ["Mo", 0.3349, 0.0095, 0.0639], ["S", 0.0032, 0.6779, 0.0035], ["S", 0.0022, 0.6766, 0.1253], ["Mo", 0.1692, 0.1755, 0.0639], ["S", 0.8349, 0.8408, 0.003], ["S", 0.8346, 0.8431, 0.1251], ["Mo", 0.3347, 0.5087, 0.064], ["S", 0.0031, 0.1766, 0.0031], ["S", 0.002, 0.1759, 0.1243], ["Mo", 0.501, 0.8425, 0.0638], ["S", 0.1685, 0.51, 0.0028], ["S", 0.1672, 0.5096, 0.1245], ["Mo", 0.5018, 0.3422, 0.0639], ["S", 0.168, 0.0087, 0.0031], ["S", 0.1686, 0.0101, 0.1252], ["Mo", 0.6681, 0.6756, 0.0643], ["S", 0.3355, 0.3425, 0.003], ["S", 0.3351, 0.3422, 0.125], ["Mo", 0.8354, 0.0088, 0.0633], ["S", 0.5018, 0.6756, 0.0032], ["S", 0.5006, 0.6751, 0.1252], ["Mo", 0.6677, 0.1769, 0.0632], ["S", 0.3349, 0.8429, 0.0028], ["S", 0.3344, 0.8429, 0.1247], ["Mo", 0.8353, 0.5099, 0.064], ["S", 0.501, 0.1762, 0.0026], ["S", 0.5024, 0.1764, 0.1248], ["Mo", 0.0021, 0.8431, 0.0644], ["S", 0.6681, 0.5097, 0.0032], ["S", 0.6681, 0.5092, 0.1251], ["Mo", 0.0013, 0.3428, 0.0637], ["S", 0.6677, 0.0091, 0.0024], ["S", 0.6704, 0.0123, 0.123], ["Hf", 0.0289, 0.1007, 0.8232], ["O", 0.1158, 0.5976, 0.6485], ["O", 0.4385, 0.6738, 0.3992], ["Ta", 0.2884, 0.7548, 0.5836], ["Ta", 0.54, 0.6428, 0.6993], ["N", 0.3332, 0.0217, 0.2516], ["O", 0.2351, 0.4952, 0.2442], ["O", 0.2418, 0.8139, 0.4178], ["O", 0.4983, 0.4915, 0.6486], ["O", 0.1796, 0.0566, 0.8399], ["O", 0.1725, 0.0244, 0.3516], ["Hf", 0.9951, 0.5433, 0.8256], ["O", 0.2553, 0.1032, 0.7193], ["O", 0.8218, 0.631, 0.664], ["N", 0.5842, 0.7528, 0.6373], ["Hf", 0.4258, 0.3526, 0.4878], ["O", 0.8892, 0.1149, 0.7651], ["O", 0.8331, 0.4345, 0.5963], ["O", 0.6646, 0.1811, 0.7188], ["O", 0.2029, 0.2277, 0.2799], ["Ta", 0.3979, 0.68, 0.2579], ["Ta", 0.1237, 0.175, 0.588], ["O", 0.1723, 0.5542, 0.4462], ["O", 0.7745, 0.8479, 0.3377], ["Ta", 0.6732, 0.3522, 0.2985], ["Hf", 0.1907, 0.4741, 0.5146], ["O", 0.5035, 0.6225, 0.2955], ["N", 0.8882, 0.4518, 0.4662], ["O", 0.573, 0.9264, 0.4494], ["O", 0.8795, 0.6599, 0.5406], ["O", 0.4123, 0.432, 0.7423], ["Hf", 0.5507, 0.0254, 0.5207], ["O", 0.6372, 0.2306, 0.5491], ["Hf", 0.1802, 0.9531, 0.7786], ["N", 0.0876, 0.795, 0.6995], ["Hf", 0.6159, 0.1286, 0.3994], ["O", 0.3526, 0.8303, 0.6548], ["Hf", 0.2163, 0.7117, 0.7318], ["Hf", 0.8527, 0.7992, 0.486], ["O", 0.2897, 0.5562, 0.592], ["Hf", 0.8662, 0.2937, 0.7426], ["Hf", 0.0592, 0.6723, 0.4611], ["Hf", 0.373, 0.2928, 0.683], ["N", 0.4401, 0.0925, 0.3515], ["Hf", 0.2498, 0.6637, 0.3744], ["O", 0.6485, 0.191, 0.2644], ["O", 0.568, 0.4569, 0.5523], ["O", 0.9577, 0.2835, 0.2433], ["O", 0.4844, 0.2068, 0.6523], ["O", 0.3142, 0.2117, 0.4344], ["Hf", 0.9782, 0.3743, 0.4057], ["O", 0.6289, 0.8945, 0.7403], ["O", 0.6694, 0.7216, 0.4392], ["Hf", 0.6257, 0.6694, 0.3583], ["N", 0.375, 0.9771, 0.5633], ["O", 0.9492, 0.0157, 0.5526], ["O", 0.8877, 0.2919, 0.6615], ["Hf", 0.7324, 0.9332, 0.5994], ["N", 0.3429, 0.7689, 0.3067], ["O", 0.4871, 0.3193, 0.2923], ["O", 0.1979, 0.5919, 0.8025], ["O", 0.9055, 0.3248, 0.8276], ["O", 0.7491, 0.0549, 0.533], ["N", 0.7597, 0.3297, 0.3642], ["N", 0.8945, 0.6947, 0.432], ["Hf", 0.5039, 0.5943, 0.578], ["N", 0.4456, 0.7913, 0.5356], ["Ta", 0.8219, 0.9284, 0.7306], ["O", 0.0744, 0.302, 0.465], ["O", 0.1597, 0.4554, 0.3478], ["O", 0.4767, 0.0923, 0.4595], ["O", 0.8689, 0.9805, 0.6601], ["O", 0.9051, 0.0795, 0.8814], ["O", 0.0846, 0.746, 0.7983], ["N", 0.6307, 0.0356, 0.6254], ["Ta", 0.3152, 0.1372, 0.3022], ["O", 0.6933, 0.5334, 0.3453], ["Hf", 0.5352, 0.9755, 0.7028], ["O", 0.1664, 0.3009, 0.8211], ["O", 0.3683, 0.6425, 0.7231], ["N", 0.89, 0.4956, 0.756], ["Ta", 0.7794, 0.4978, 0.4098], ["N", 0.3963, 0.5253, 0.4977], ["Hf", 0.8327, 0.0288, 0.3735], ["N", 0.2045, 0.2953, 0.6486], ["Hf", 0.7414, 0.4381, 0.5257], ["N", 0.8988, 0.5792, 0.887], ["N", 0.6211, 0.4157, 0.4539], ["O", 0.9735, 0.2092, 0.343], ["Hf", 0.959, 0.6384, 0.6163], ["N", 0.8119, 0.1655, 0.4322], ["O", 0.0512, 0.3066, 0.5668], ["Hf", 0.2848, 0.0259, 0.4132], ["O", 0.026, 0.5781, 0.3809], ["O", 0.1549, 0.0351, 0.6202], ["Hf", 0.6809, 0.2387, 0.6303], ["O", 0.805, 0.487, 0.2524], ["Ta", 0.1161, 0.3349, 0.2872], ["N", 0.1387, 0.8169, 0.5923], ["N", 0.5228, 0.8634, 0.2285], ["O", 0.6453, 0.0121, 0.3451], ["O", 0.133, 0.6222, 0.5355], ["O", 0.0907, 0.3943, 0.7249], ["O", 0.6714, 0.7635, 0.5345], ["Hf", 0.2497, 0.9516, 0.6647], ["N", 0.3474, 0.9198, 0.7448], ["Hf", 0.0949, 0.4054, 0.6433], ["N", 0.2658, 0.2011, 0.5411], ["Ta", 0.5164, 0.7384, 0.4701], ["N", 0.972, 0.9206, 0.7677], ["Hf", 0.2505, 0.4537, 0.7725], ["O", 0.1259, 0.8993, 0.4842], ["Hf", 0.4938, 0.9883, 0.2857], ["Hf", 0.8925, 0.6842, 0.7365], ["Ta", 0.2141, 0.9849, 0.5492], ["N", 0.712, 0.7132, 0.7379], ["Ta", 0.9116, 0.1257, 0.4866], ["N", 0.9108, 0.9869, 0.4441], ["H", 0.293, 0.991, 0.215], ["H", 0.8598, 0.2284, 0.2515], ["H", 0.5927, 0.8999, 0.1987], ["H", 0.845, 0.4659, 0.2221], ["H", 0.8267, 0.5077, 0.912], ["H", 0.9029, 0.2551, 0.8516], ["H", 0.9235, 0.676, 0.8996], ["H", 0.9169, 0.0832, 0.9189]]}, "structure_after_r2scan": {"lattice_angstrom": [[11.0, 0.0, 0.0], [-5.5, 9.526, 0.0], [0.0, 0.0, 25.48]], "sites_fractional": [["Mo", 0.1847, 0.705, 0.0616], ["S", 0.8509, 0.3714, 0.0007], ["S", 0.8514, 0.3717, 0.1235], ["Mo", 0.3514, 0.0382, 0.062], ["S", 0.0182, 0.7055, 0.0009], ["S", 0.0184, 0.7048, 0.1234], ["Mo", 0.185, 0.2047, 0.0619], ["S", 0.8517, 0.8711, 0.0007], ["S", 0.8508, 0.8712, 0.1233], ["Mo", 0.3503, 0.5369, 0.0614], ["S", 0.0188, 0.2054, 0.0008], ["S", 0.0186, 0.2049, 0.1232], ["Mo", 0.5177, 0.8709, 0.062], ["S", 0.1837, 0.5377, 0.0002], ["S", 0.1844, 0.5383, 0.1228], ["Mo", 0.5179, 0.3713, 0.0619], ["S", 0.1846, 0.0378, 0.0007], ["S", 0.1849, 0.0383, 0.1234], ["Mo", 0.6845, 0.7041, 0.0617], ["S", 0.3512, 0.3706, 0.0004], ["S", 0.3512, 0.3714, 0.1233], ["Mo", 0.8518, 0.0383, 0.0619], ["S", 0.5177, 0.7044, 0.0005], ["S", 0.5165, 0.7019, 0.1226], ["Mo", 0.6845, 0.2051, 0.0621], ["S", 0.3518, 0.8718, 0.0005], ["S", 0.3509, 0.8712, 0.1231], ["Mo", 0.8515, 0.5382, 0.062], ["S", 0.5179, 0.2047, 0.0007], ["S", 0.5178, 0.205, 0.1235], ["Mo", 0.0183, 0.8716, 0.0622], ["S", 0.6847, 0.5377, 0.0006], ["S", 0.6845, 0.5379, 0.1233], ["Mo", 0.0177, 0.3714, 0.0619], ["S", 0.6844, 0.0382, 0.0008], ["S", 0.6856, 0.0388, 0.1229], ["Hf", 0.0212, 0.0914, 0.8239], ["O", 0.112, 0.589, 0.6492], ["O", 0.4359, 0.6646, 0.3995], ["Ta", 0.2853, 0.7475, 0.5847], ["Ta", 0.5331, 0.6291, 0.6997], ["N", 0.3325, 0.0171, 0.2504], ["O", 0.2281, 0.4889, 0.2442], ["O", 0.2423, 0.8088, 0.4174], ["O", 0.4913, 0.48, 0.6483], ["O", 0.1702, 0.046, 0.8415], ["O", 0.1719, 0.0166, 0.3508], ["Hf", 0.9908, 0.535, 0.8259], ["O", 0.2469, 0.0942, 0.7205], ["O", 0.8107, 0.6108, 0.6665], ["N", 0.5799, 0.7414, 0.6378], ["Hf", 0.4235, 0.3457, 0.4882], ["O", 0.8894, 0.1094, 0.7652], ["O", 0.833, 0.428, 0.5977], ["O", 0.6612, 0.1731, 0.7205], ["O", 0.2024, 0.2253, 0.2823], ["Ta", 0.3927, 0.6722, 0.259], ["Ta", 0.1185, 0.1639, 0.5882], ["O", 0.172, 0.5489, 0.4465], ["O", 0.764, 0.839, 0.3396], ["Ta", 0.6711, 0.3467, 0.2995], ["Hf", 0.1864, 0.4663, 0.5147], ["O", 0.4989, 0.6146, 0.2956], ["N", 0.8877, 0.4464, 0.467], ["O", 0.5711, 0.918, 0.4494], ["O", 0.8746, 0.6535, 0.5424], ["O", 0.4068, 0.4226, 0.7422], ["Hf", 0.5474, 0.0168, 0.5203], ["O", 0.6368, 0.2219, 0.5498], ["Hf", 0.1718, 0.9436, 0.78], ["N", 0.0776, 0.7827, 0.6977], ["Hf", 0.6121, 0.1259, 0.4004], ["O", 0.3465, 0.8191, 0.6564], ["Hf", 0.2076, 0.6995, 0.7309], ["Hf", 0.8485, 0.7927, 0.4874], ["O", 0.2847, 0.5476, 0.5922], ["Hf", 0.8632, 0.2837, 0.7429], ["Hf", 0.0606, 0.6693, 0.4617], ["Hf", 0.3659, 0.2816, 0.6833], ["N", 0.4411, 0.0939, 0.3514], ["Hf", 0.2471, 0.6572, 0.375], ["O", 0.6506, 0.1869, 0.2645], ["O", 0.5646, 0.448, 0.5521], ["O", 0.9522, 0.2726, 0.2437], ["O", 0.4767, 0.191, 0.654], ["O", 0.3129, 0.2072, 0.4336], ["Hf", 0.9758, 0.3684, 0.4064], ["O", 0.6277, 0.8936, 0.7436], ["O", 0.6662, 0.7114, 0.4401], ["Hf", 0.6176, 0.6597, 0.3599], ["N", 0.3759, 0.9692, 0.565], ["O", 0.9433, 0.0034, 0.5532], ["O", 0.8822, 0.2802, 0.6622], ["Hf", 0.7285, 0.923, 0.6006], ["N", 0.3421, 0.7653, 0.307], ["O", 0.486, 0.3134, 0.2893], ["O", 0.1929, 0.5833, 0.803], ["O", 0.897, 0.3171, 0.8287], ["O", 0.7435, 0.0444, 0.5347], ["N", 0.7602, 0.3254, 0.3648], ["N", 0.8948, 0.6897, 0.4335], ["Hf", 0.498, 0.5842, 0.5785], ["N", 0.4424, 0.782, 0.5359], ["Ta", 0.8157, 0.9196, 0.731], ["O", 0.0694, 0.2955, 0.4651], ["O", 0.1555, 0.4487, 0.3479], ["O", 0.4689, 0.0819, 0.46], ["O", 0.8673, 0.9703, 0.6606], ["O", 0.8947, 0.0714, 0.8813], ["O", 0.0807, 0.7363, 0.7973], ["N", 0.628, 0.0257, 0.628], ["Ta", 0.315, 0.1312, 0.302], ["O", 0.6881, 0.5253, 0.3467], ["Hf", 0.5307, 0.968, 0.7047], ["O", 0.159, 0.292, 0.8209], ["O", 0.3659, 0.6357, 0.7244], ["N", 0.8914, 0.4876, 0.7562], ["Ta", 0.7792, 0.493, 0.4113], ["N", 0.3918, 0.5163, 0.4983], ["Hf", 0.8254, 0.0212, 0.3749], ["N", 0.1972, 0.2847, 0.6491], ["Hf", 0.7405, 0.4312, 0.5274], ["N", 0.8841, 0.58, 0.8818], ["N", 0.6203, 0.4066, 0.4547], ["O", 0.969, 0.2007, 0.3442], ["Hf", 0.9556, 0.6324, 0.6189], ["N", 0.8061, 0.1593, 0.4337], ["O", 0.0456, 0.2952, 0.5667], ["Hf", 0.2792, 0.0195, 0.4139], ["O", 0.0245, 0.5735, 0.3816], ["O", 0.1552, 0.0282, 0.6206], ["Hf", 0.6763, 0.2284, 0.6309], ["O", 0.8061, 0.4818, 0.2535], ["Ta", 0.1106, 0.3273, 0.2882], ["N", 0.1367, 0.809, 0.5918], ["N", 0.5188, 0.8567, 0.2285], ["O", 0.6406, 0.0091, 0.3459], ["O", 0.1306, 0.6145, 0.5359], ["O", 0.0887, 0.3893, 0.7245], ["O", 0.666, 0.7545, 0.5351], ["Hf", 0.2465, 0.9443, 0.6663], ["N", 0.338, 0.9108, 0.7438], ["Hf", 0.0883, 0.3952, 0.6429], ["N", 0.262, 0.1932, 0.5411], ["Ta", 0.514, 0.7307, 0.4713], ["N", 0.9646, 0.9113, 0.7695], ["Hf", 0.2462, 0.4463, 0.773], ["O", 0.1284, 0.8958, 0.4843], ["Hf", 0.4954, 0.985, 0.2859], ["Hf", 0.8863, 0.674, 0.7378], ["Ta", 0.2164, 0.9791, 0.5499], ["N", 0.7069, 0.7067, 0.7379], ["Ta", 0.9061, 0.1197, 0.4878], ["N", 0.905, 0.9805, 0.4452], ["H", 0.2648, 0.9451, 0.2245], ["H", 0.8534, 0.2267, 0.2532], ["H", 0.596, 0.8922, 0.2013], ["H", 0.855, 0.4573, 0.2279], ["H", 0.7922, 0.5107, 0.8991], ["H", 0.8917, 0.2455, 0.8525], ["H", 0.9112, 0.677, 0.8951], ["H", 0.8794, 0.0467, 0.9177]]}, "definitions": "The barrier for holes is the channel's valence edge less the insulator's, and that for electrons is the insulator's conduction edge less the channel's. By our own rule, the glass's valence edge passes over one filled level for every 20 anions, which in oxides usually puts it 0.2 to 0.7 eV under the highest, and with nitrogen can put it further. Its conduction edge passes over up to as many empty levels that are spread over fewer than ten atoms.", "run_times": ["r²SCAN and HSE06 on the channel in our DFT code, 2 runs (3 to 12 atoms): 8 to 30 s each on 16 vCPUs (AMD EPYC, Intel Xeon).", "melt, quench and vibrations of the glass with PET-MAD, 6 runs (106 atoms): 1,118 to 2,559 s each on 4 vCPUs (AMD EPYC, Intel Xeon).", "r²SCAN relaxation of the glass in our DFT code, 6 runs (106 atoms): 169 to 480 s each on 16 vCPUs (AMD EPYC).", "levels of the glass in our DFT code, once with HSE06 and twice with dielectric-dependent PBE0, 6 runs (106 atoms): 411 to 628 s each on 16 vCPUs (AMD EPYC).", "melt and quench of the film with PET-MAD, 16 runs (126 atoms): 1,849 to 2,715 s each on 4 vCPUs (AMD EPYC).", "relaxation of the sheet on the film with PET-MAD and D3, 16 runs (162 atoms): 341 to 681 s each on 4 vCPUs (AMD EPYC, Intel Xeon).", "r²SCAN+rVV10 relaxation of the stack in our DFT code, 16 runs (162 atoms): 91 to 191 s each on 16 vCPUs (AMD EPYC)."]}